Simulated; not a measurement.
{"formula": "Ta3Ni2Pt3", "space_group": "Immm", "property": "optical response and colour of a metal", "method": {"name": "r²SCAN", "program": "dft", "known_error": "In our tests on 21 metals, its reflectance near 633 nm missed the measured one by 4 percentage points in the median, but by 19 to 28 in copper, TiN and AuAl₂, and in an earlier test by 38 in VN."}, "notes": ["The spectrum is that of independent particles, without local fields or spin–orbit coupling. The free electrons' damping isn't calculated, but taken as 0.1 eV. The transitions between bands are smeared by 0.1 eV, and their lifetimes, which would smooth peaks and dips, are left out.", "A reflectance is a flat surface's at normal incidence, and the colour is that of its mirror reflection in daylight. They and ε are means over polarisations. The film is free-standing and has that mean ε, and the sunlight is AM1.5G. The sphere is far smaller than the wavelength, and a value for a range is a mean over photon energy.", "The lowest plasmon is taken as the first energy at which ε₁ rises through zero with an ε₂ under 2, or under 5 if that zero is sharp. The strongest peak of energy loss can lie far higher. Over 8 eV ε₁ often grazes zero, so the plasmon can be many eV wide, and another zero could have counted. Its energy hasn't been tested against measurement."], "values": {"unscreened_plasma_energy_of_free_electrons_eV": 4.41, "least_unscreened_plasma_energy_over_polarisations_eV": 3.34, "polarisation_of_plasmon_and_onset": "along b", "lowest_plasmon_eV": 14.78, "interband_onset_eV": null, "reflectance_percent": {"450 nm": 53, "550 nm": 59, "633 nm": 57, "650 nm": 56}, "permittivity_at_633_nm": {"ε1": 4.2, "ε2": 29}, "interband_ε2": {"0.5 eV": 59, "0.75 eV": 48, "1 eV": 40, "1.25 eV": 38, "1.5 eV": 30, "2 eV": 29, "3 eV": 17, "5 eV": 11}, "colour_CIELAB": {"L*": 81, "a*": -2, "b*": 4, "C*": 5}, "sunlight_absorbed_by_an_opaque_piece_percent": 40, "daylight_through_a_10_nm_film_percent": 16, "width_of_hyperbolic_range_eV": 0.0, "absorption_of_a_small_sphere_in_water_um2_per_um3": {"400 to 700 nm": 12, "700 to 1350 nm": 4.4}, "mean_interband_ε2_from_800_to_2500_nm": 42}, "structure": {"cell": {"a": 3.931, "b": 3.964, "c": 15.177}, "sites": [["Ta", "2a", 0, 0, 0], ["Ta", "4j", 0.5, 0, 0.1391], ["Ni", "4i", 0, 0, 0.2505], ["Pt", "2c", 0.5, 0.5, 0], ["Pt", "4j", 0.5, 0, 0.3692]], "relaxed_in": "r²SCAN", "starting_structure": "a calculated one from the Alexandria database"}, "ground_state": {"method": "r²SCAN", "program": "dft", "energy_above_hull_meV_per_atom": 85, "magnetic_order": "none"}, "notes_on_the_results": {"notes": ["The free electrons' plasma energy is 4.41 eV (3.9 along a, 5.7 along b and 3.3 along c). The plasmon is given for light polarised along b, where the crystal conducts best. That polarisation's ε₁ first rises through zero at 1.50 eV, but with an ε₂ of 21 that is too damped to count as a plasmon. The lowest zero that is sharp, or has little loss, is the plasmon at 14.78 eV.", "For light polarised along b, the ε₂ of the transitions between bands is already over 1 at 0.3 eV, the lowest energy that is looked at, so no onset is given. A clear window, in which it stays under 1 just above the plasmon, is looked for only where the plasmon lies under 5 eV.", "At 633 nm, by axis, ε is 7.1 + 31i along a, 6.9 + 21i along b and −1.4 + 34i along c. Depending on the polarisation, it reflects 58% along a, 51% along b and 62% along c, a contrast of 12 points by the unrounded values.", "The absorption of a small sphere of it in water has no strong, clear peak between 0.5 and 5 eV, but rises to 45 μm² per μm³ by 5 eV. The sphere's plasmon needs ε₁ near −3.5 and a small ε₂.", "From 2.78 eV to 4.57 eV, ε₁ is negative for one polarisation and positive for another, and that is the widest of several such stretches. But to count as hyperbolic it has to be larger in size than ε₂ in both, and no such range is 0.05 eV wide. Within that stretch it comes nearest at 3.25 eV, where ε is 0.89 + 19i along a, 3.3 + 11i along b and −4.7 + 16i along c."]}, "run_times": {"this_property": ["r²SCAN single point with independent-particle optics (8 atoms, 512 k-points, 143 bands, k·p interpolation between the k-points): 2.3 min on 4 vCPUs (AMD EPYC)."]}}